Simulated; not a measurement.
{"formula": "Gd2GeAt2", "space_group": "P-3m1", "property": "one free layer's structure and bands, and the energy to peel it off the crystal", "method": {"name": "r²SCAN+rVV10, with HSE06 for the gap that is marked so", "program": "dft", "known_error": "Layers with moments or a Hubbard U are all but untested against measurement, and in our tests of r²SCAN+rVV10 on others its exfoliation energies lay within the wide scatter of measurements for three crystals and 35% under the one measurement for a fourth, the gaps of 11 monolayers were on average a fifth narrower than tunnelling spectra give on a substrate (which itself narrows them), and the ionisation energies of three dichalcogenides were within 0.15 eV of the usual values on a substrate, so that with the narrow gaps their affinities came out 0.4 to 0.6 eV too large, while wide-gap BN's ionisation energy was 1.5 eV too small. Those tests were all without HSE06."}, "notes": ["The layer's other figures leave out spin–orbit coupling.", "The free layer keeps the order of spins that it has within the crystal, and no other was tried.", "The layer was relaxed with about 14 Å of vacuum between its images, keeping its symmetry, and wasn't tested for distortions or unstable vibrations. Its cell is converged to about 0.3% by its stress, with any steps made between relaxations in fixed cells.", "The space group and the ground state are the bulk crystal's, as are the sizes of the errors in the later notes, though their warnings about the method hold for the layer too.", "The remaining notes are on the crystal's structure and ground state.", "Nearly all the compounds of At from which the hull is built are copies of like elements' compounds, so a missing competing phase is likelier than usual.", "Spin–orbit coupling, left out unless a result names it, is strong in At. In our r²SCAN tests it raised four astatides' formation energies by 0.2 eV per At atom, lowered KAtF₄'s by as much, and narrowed the astatides' gaps by up to 0.9 eV.", "With spin–orbit coupling a gap in r²SCAN+rVV10 is usually too narrow, so it needn't be nearer the real one than the gap without.", "r²SCAN+rVV10 can choose the wrong magnetic order, or give one to a crystal that really has none."], "caution": "Some of these results are doubtful; see the notes after them.", "structure": {"free_layer": {"layer_group_in_its_standard_setting": "p-3m1", "cell": {"a": 4.287, "b": 4.287, "gamma": 120.0}, "columns": ["element", "x", "y", "height_Å", "moment_within_its_sphere_μB"], "atoms": [["Gd", 0.3333, 0.6667, -1.567, -7.06], ["Gd", 0.6667, 0.3333, 1.567, 7.06], ["Ge", 0.0, 0.0, 0.0, 0.0], ["At", 0.6667, 0.3333, -3.693, 0.03], ["At", 0.3333, 0.6667, 3.693, -0.03]], "relaxed_in": "r²SCAN+rVV10"}, "bulk_crystal": {"cell": {"a": 4.287, "c": 10.907}, "sites": [["Gd", "2d", "1/3", "2/3", 0.1436], ["Ge", "1a", 0, 0, 0], ["At", "2d", "1/3", "2/3", 0.6614]], "relaxed_in": "r²SCAN+rVV10", "starting_structure": "a guess, made by putting other elements into another crystal's structure, with its cell estimated from like compounds, by learned potentials and a fit to DFT's volumes"}}, "values": {"exfoliation_energy_meV_per_Å2": 15.0, "exfoliation_energy_meV_per_atom": 48, "exfoliation_energy_from_a_better_stacking_meV_per_Å2": 15.3, "layer_band_gap_eV": 0.42, "layer_gap_is_direct": false, "layer_least_direct_gap_eV": 0.73, "layer_valence_top_at": "Γ", "layer_conduction_bottom_at": "M", "layer_band_gap_hse06_eV": 0.57, "layer_band_gap_with_spin_orbit_eV": 0.1, "layer_ionisation_energy_eV": 4.63, "layer_electron_affinity_eV": 4.2, "layer_magnetic_order": "antiferromagnetic", "layer_thickness_between_outermost_nuclei_Å": 7.39, "layer_strain_when_freed_percent": 0.0, "layer_spacing_in_the_crystal_Å": 10.91, "shortest_contact_between_layers_Å": 4.3}, "ground_state": {"method": "r²SCAN+rVV10", "program": "dft", "energy_above_hull_meV_per_atom": 0, "magnetic_order": "antiferromagnetic"}, "notes_on_the_results": {"notes": ["By an estimate from runs of rigid layers, the crystal would gain 0.3 meV/Å² by sliding its layers to another stacking.", "Where the edges lie is less sure than the gap, since other valleys may come close.", "In HSE06, by the DFT code, at the same positions and without spin–orbit coupling, the layer's gap is 0.57 eV. The crystal's gap in HSE06 is 0.49 eV.", "In the DFT code's r²SCAN+rVV10, the layer's gap is 0.10 eV with spin–orbit coupling and 0.42 eV without. The gaps alone don't show whether it has inverted the bands. The run with the coupling was started with the spins along the layer's normal.", "Another pattern of opposed spins may be lower in the crystal.", "The shortest contact between the crystal's layers is At–At, which may be partly a chemical bond, unlike those in the van der Waals crystals of our tests.", "The remaining notes are on the crystal's structure and ground state.", "One compound that might be among its lowest competing phases, Gd₄GeAt₆ (structure by analogy, space group C2/c, with 44 atoms in its primitive cell), went uncalculated, so the energy above the hull may be too low.", "In r²SCAN+rVV10, a gap as narrow as this crystal's is often half the real one, or less."]}, "run_times": {"this_property": ["r²SCAN+rVV10 single point, 4 runs (5 atoms, spin-polarised): from 29 s (49 k-points, cell with vacuum) to 4.8 min (196 k-points) on 4 vCPUs, summing to 8.7 min.", "r²SCAN+rVV10 single point (5 atoms, 196 k-points, spin-polarised): 2.3 min on 16 vCPUs (Intel Xeon).", "r²SCAN+rVV10 relaxation in a fixed cell, 2 runs (5 atoms, 49 k-points, spin-polarised, cell with vacuum): 85 s (2 steps) and 2.3 min (3 steps) on 4 vCPUs (Intel Xeon).", "r²SCAN+rVV10 single point with band energies, 2 runs (5 atoms, 49 k-points, bands at 72 k-points, spin-polarised, cell with vacuum): 49 to 57 s each on 16 vCPUs (Intel Xeon).", "r²SCAN+rVV10 single point with band energies, 3 runs (5 atoms, spin-polarised, cell with vacuum): from 45 s to 1.7 min (both of those: 49 k-points, bands at 33 k-points) on 4 vCPUs, summing to 3.5 min.", "HSE06 single point with band energies, 4 runs (5 atoms, spin-polarised): from 51 s (50 k-points, bands at 3 k-points) to 99 s (25 k-points, bands at 4 k-points, cell with vacuum) on 16 vCPUs, summing to 4.7 min.", "PBEsol+U single point, 4 runs (5 atoms, spin-polarised): from 5 s (16 k-points, cell with vacuum) to 21 s (36 k-points) on 4 vCPUs, summing to 51 s.", "PBEsol+U search for the lowest filling of the orbitals, 2 runs (5 atoms, spin-polarised, light settings): 13 s (16 k-points, cell with vacuum) and 26 s (36 k-points) on 4 vCPUs (Intel Xeon).", "r²SCAN+rVV10+SOC single point with band energies, 2 runs (5 atoms, 36 k-points, cell with vacuum): 2.4 min (bands at 10 k-points) and 9.6 min (with a search for the band edges over many further k-points) on 16 vCPUs (Intel Xeon).", "Together these used 6.7 vCPU-hours."]}}